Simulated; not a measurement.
{"formula": "K3AuSe13", "space_group": "P2/c", "property": "spin–orbit splittings at the band edges", "method": {"name": "r²SCAN with spin–orbit coupling", "program": "dft", "known_error": "In our tests on 11 semiconductors with no atom heavier than tellurium, r²SCAN's split-off energies were typically 5% under the measured ones (in Carrier and Wei, arXiv:cond-mat/0403409), while its gaps are usually too narrow, and its spin splittings have had only one test against measurement (Sakano et al., arXiv:1205.3005)."}, "notes": ["The bands, and so the gap, were made self-consistent with spin–orbit coupling, with no atom moved.", "The crystal has an inversion, which with time reversal keeps every level twofold, so no band's spins are split.", "Coordinates of k are in the reciprocal axes of the conventional cell."], "caution": "The crystal's structure or ground state is in some doubt; see the notes after the results.", "structure": {"cell": {"a": 14.869, "b": 4.859, "c": 13.544, "beta": 94.07}, "sites": [["K", "2e", 0, 0.3277, 0.25], ["K", "4g", 0.2778, 0.299, 0.1615], ["Au", "2b", 0.5, 0.5, 0], ["Se", "2f", 0.5, 0.9052, 0.25], ["Se", "4g", 0.0684, 0.1737, 0.5834], ["Se", "4g", 0.1447, 0.422, 0.4638], ["Se", "4g", 0.1517, 0.1959, 0.7377], ["Se", "4g", 0.2648, 0.1307, 0.4198], ["Se", "4g", 0.3786, 0.1881, 0.5489], ["Se", "4g", 0.4113, 0.3889, 0.8411]], "relaxed_in": "r²SCAN+rVV10", "starting_structure": "a measured one from the Crystallography Open Database"}, "values": {"r²SCAN_gap_without_the_coupling_eV": 0.89, "r²SCAN_gap_with_the_coupling_eV": 0.89, "valence_top_at": "near k = (0.5, 0.1, 0)", "conduction_bottom_at": "zone-boundary point k = (0.5, 0.5, 0)", "valence_spin_splitting_meV": 0, "valence_spin_splitting_coefficient_α_eV_Å": 0, "conduction_spin_splitting_meV": 0, "conduction_spin_splitting_coefficient_α_eV_Å": 0}, "ground_state": {"method": "r²SCAN+rVV10", "program": "dft", "energy_above_hull_meV_per_atom": 0, "magnetic_order": "none"}, "notes_on_the_results": {"notes": ["Without the coupling, neither edge is a threefold level that lies clear of the other bands, so no split-off energy is given.", "The remaining notes are on the crystal's structure and ground state.", "At its size, the gap in r²SCAN+rVV10 is typically 20 to 40% too narrow, by our tests, and can be under half the real one."]}, "run_times": {"this_property": ["r²SCAN single point (34 atoms, 12 k-points): 34 s on 4 vCPUs (AMD EPYC).", "r²SCAN single point (34 atoms, 48 k-points): 21 s on 16 vCPUs (AMD EPYC).", "r²SCAN single point with band energies, 3 runs (34 atoms, 30 k-points): from 37 s (bands at 24 k-points) to 61 s (bands at 76 k-points) on 16 vCPUs, summing to 2.4 min.", "r²SCAN+SOC single point with band energies (34 atoms, 20 k-points, with a search for the band edges over many further k-points): 79 s on 16 vCPUs (AMD EPYC).", "Together these used 67 vCPU-minutes."]}}